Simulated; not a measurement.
{"material": "amorphous Ti₆₉Al₂₅B₆", "nominal_atomic_percent": {"Al": 25.0, "B": 6.0, "Ti": 69.0}, "how_its_cells_were_made": "The learned potential PET-MAD-S 1.6 cooled 6 melts of about 100 atoms (starting temperature 2900 to 3100 K) at 79 to 250 K/ps, with its pressure corrected to DFT's, to 45% of their starting temperature, and then to 300 K in a few ps. VASP, in r²SCAN at one k-point, without spin, then relaxed each glass's atoms and volume at 0 K. So fast a quench leaves more disorder than a real glass has, and the composition may really crystallise or unmix.", "cell": "Number 2 of 6. One cell's values scatter about the glass's.", "atoms_in_the_cell": {"Al": 26, "B": 6, "Ti": 71}, "structure": {"method": "A learned potential's quench, relaxed in r²SCAN by VASP.", "cubic_cell_side_angstrom": 11.888, "positions_angstrom": {"Al": [[4.52, 0.73, 10.55], [2.16, 1.69, 5.43], [5.04, 5.12, 2.74], [5.06, 4.15, 0.23], [10.52, 7.61, 7.62], [7.34, 1.24, 10.46], [4.43, 1.74, 1.77], [11.83, 5.87, 9.72], [6.36, 9.99, 2.4], [10.66, 3.2, 8.18], [6.84, 3.1, 2.26], [3.68, 10.61, 9.05], [5.9, 7.95, 8.44], [7.19, 11.72, 5.78], [9.17, 4.15, 1.48], [1.82, 6.74, 2.73], [9.0, 7.0, 2.91], [5.15, 3.24, 6.89], [0.81, 4.56, 0.0], [4.58, 5.34, 5.54], [1.08, 9.97, 1.82], [1.64, 0.65, 10.13], [0.44, 11.59, 4.88], [1.04, 10.48, 8.74], [8.18, 11.75, 8.36], [8.85, 11.11, 2.27]], "B": [[8.8, 9.91, 9.2], [0.22, 8.08, 2.5], [9.94, 9.04, 5.83], [1.73, 5.55, 8.23], [4.41, 10.34, 11.29], [4.74, 11.39, 2.33]], "Ti": [[9.27, 1.48, 0.58], [0.46, 1.1, 7.48], [10.39, 0.94, 9.69], [2.92, 5.33, 10.38], [10.79, 9.45, 3.64], [1.36, 4.41, 4.3], [4.83, 10.01, 4.52], [1.84, 1.97, 2.75], [0.13, 1.85, 0.07], [7.82, 2.97, 8.35], [4.72, 0.84, 5.48], [1.25, 3.31, 9.34], [2.16, 9.71, 11.17], [2.86, 11.61, 3.49], [8.79, 6.92, 5.72], [1.83, 9.08, 4.3], [10.7, 8.82, 0.88], [7.76, 4.02, 11.0], [10.03, 4.65, 4.01], [2.74, 11.09, 6.41], [7.95, 9.31, 4.42], [2.87, 2.65, 11.51], [11.29, 6.03, 1.85], [5.93, 8.51, 0.02], [2.68, 4.36, 1.85], [2.07, 6.61, 6.03], [9.16, 1.91, 3.47], [2.77, 11.8, 0.67], [0.38, 9.15, 6.33], [11.54, 3.22, 2.35], [8.13, 7.93, 10.03], [8.05, 9.22, 7.18], [10.36, 3.7, 10.91], [3.77, 9.37, 1.65], [4.23, 3.05, 4.15], [4.07, 5.95, 8.11], [10.83, 8.8, 10.06], [6.14, 11.62, 0.5], [11.78, 5.23, 6.82], [10.5, 10.63, 7.76], [3.97, 7.42, 3.89], [6.0, 7.66, 5.77], [3.91, 8.07, 10.25], [4.0, 6.7, 0.81], [1.51, 7.75, 8.74], [7.15, 5.25, 4.35], [11.44, 2.49, 5.08], [1.05, 7.4, 0.06], [6.86, 5.53, 7.45], [11.36, 0.35, 2.34], [5.39, 10.28, 7.1], [2.4, 3.9, 6.87], [9.67, 11.32, 5.11], [6.51, 0.62, 3.3], [5.06, 3.35, 9.5], [9.22, 5.53, 8.89], [8.89, 10.84, 11.19], [9.49, 1.41, 6.66], [3.21, 1.56, 8.14], [7.07, 5.92, 1.06], [7.06, 2.54, 5.19], [9.04, 4.28, 6.33], [11.53, 7.05, 4.6], [11.7, 11.09, 11.55], [6.24, 7.53, 2.88], [5.79, 0.87, 8.09], [5.94, 5.94, 10.24], [9.66, 6.35, 11.58], [3.43, 8.62, 6.98], [8.15, 8.66, 0.99], [6.41, 10.32, 9.85]]}}, "density": {"method": "The volume that VASP's r²SCAN gave after the learned potential's quench.", "known_error": "Against 31 measured amorphous metals it was 3% high on average, and its root-mean-square error in a change was 9%.", "g_per_cm3": 4.12}, "resistivity": {"method": "Calculated by the Kubo–Greenwood formula, in r²SCAN without spin, by our plane-wave PAW DFT code, at 500 eV on a shifted 3×3×3 mesh. The formula's delta function is broadened to a half-width of 0.1 eV at 1/e of its height. The conductivity is averaged over the axes. The structure is VASP's relaxed one, with no thermal motion, so the temperature enters only by the Fermi function. Spin–orbit coupling, localisation beyond the cell, and a real sample's impurities, voids and surfaces are left out.", "known_error": "It narrowly missed our bar on 93 measured amorphous metals with under 40% of Mn, Fe and Co. It was about 10% low on average, and the root-mean-square error of the logarithm was 26% (32% among films), against 53% for one constant. By a split made afterwards, the 71 that are based on transition metals give 21% against 28%, with 83% of clearly different pairs in the right order, where our bar is 85%. All ten that measure over 300 µΩ cm came out at 0.4 to 0.7 of that. Only one of the 93 held nitrogen, and none was a boride or phosphide of an early transition metal.", "at_300_k_microohm_cm": 211.0, "at_other_broadenings_microohm_cm": {"0.05 eV": 208.0, "0.2 eV": 210.0, "0.4 eV": 197.0}, "notes_on_the_results": {"cautions": ["The ten checked alloys that were calculated at over 200 µΩ cm came out at 0.5 to 1.4 of their measured values, and mostly too low."]}}, "density_of_states": {"method": "Our sums over the same levels, in r²SCAN without spin, by our plane-wave PAW DFT code, each broadened by exp(−x²/s²) with s = 0.15 eV, and counting both spins.", "known_error": "It wasn't checked against measurements. A measured Sommerfeld coefficient is larger than the bare one, by the electrons' coupling to vibrations and spins.", "at_the_fermi_level_per_ev_and_atom": 0.97}, "run_times": ["r²SCAN ground state and Kubo–Greenwood sums in our DFT code (103 atoms): 221 s on 16 vCPUs (AMD EPYC)."]}